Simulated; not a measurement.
{"formula": "Pd5Pt4", "space_group": "I4/mmm", "property": "plasma frequency and Fermi velocity", "method": {"name": "r²SCAN", "program": "The DFT code and BoltzTraP2 26.3.1", "known_error": "In our tests on 28 metals, its plasma frequencies missed the measured ones by 13% in the median and were mostly too high, most of all in the magnets Fe and FeSn, at 1.7 and 2.6 times the measured."}, "notes": ["BoltzTraP2 interpolated the bands from 6426 irreducible k-points. The sums over the Fermi surface are at 300 K, without spin–orbit coupling. The plasma frequency is Drude's, unscreened. All electrons are taken to have one mean free path λ, which isn't calculated. Correlations that make electrons heavier are left out."], "structure": {"cell": {"a": 9.976, "c": 2.753}, "sites": [["Pd", "2a", 0, 0, 0], ["Pd", "8h", 0.3341, 0.3341, 0], ["Pt", "8i", 0.3317, 0, 0]], "relaxed_in": "r²SCAN", "starting_structure": "a calculated one from the Alexandria database"}, "values": {"plasma_frequency_eV": 7.81, "rms_fermi_velocity_1e5_m_per_s": 5.01, "resistivity_times_mean_free_path_1e-16_ohm_m2": 4.71, "lowest_plasma_frequency_eV": 7.59, "highest_plasma_frequency_eV": 8.22, "resistivity_times_mean_free_path_along_best_axis_1e-16_ohm_m2": 4.08, "resistivity_times_mean_free_path_along_worst_axis_1e-16_ohm_m2": 5.1}, "ground_state": {"method": "r²SCAN", "program": "dft", "energy_above_hull_meV_per_atom": 52, "magnetic_order": "none"}, "notes_on_the_results": {"notes": ["The plasma frequency is 7.59 eV in the ab plane and 8.22 along c, with a root mean square of 7.81. On their own k-mesh, these sums have 1.41 states per eV and atom at the Fermi level.", "The resistivity times λ is 5.10 × 10⁻¹⁶ Ω m² in the ab plane and 4.08 along c, with a harmonic mean of 4.71."]}, "run_times": {"this_property": ["r²SCAN single point with band energies (9 atoms, 375 k-points, bands at 78 k-points): 23 s on 4 vCPUs (AMD EPYC).", "r²SCAN single point with band energies, 21 runs (9 atoms, 375 k-points): from 9 s (bands at 159 k-points) to 20 s (bands at 803 k-points) on 16 vCPUs (AMD EPYC), summing to 5.5 min.", "BoltzTraP2, band interpolation and Boltzmann transport, 5 runs (9 atoms): from 24 s (16 bands, 924 irreducible k-points) to 56 s (16 bands, 2,556 irreducible k-points) on 4 vCPUs (AMD EPYC), summing to 3.0 min.", "BoltzTraP2, band interpolation and Boltzmann transport (9 atoms, 16 bands, 6,426 irreducible k-points): 3.5 min on 32 vCPUs (Intel Xeon).", "Together these used 3.6 vCPU-hours."]}}